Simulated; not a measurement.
{"formula": "TlInSe2", "space_group": "I4/mcm", "property": "the elastic constants, and the bulk, shear and Young's moduli", "method": {"name": "small strains, starting from the crystal as relaxed in revPBE+D3", "program": "our DFT code", "run_in": "revPBE+D3", "as_run": ["Our DFT code strained the relaxed crystal, in revPBE+D3."], "in_general": "The cell is strained slightly along each independent direction, its atoms are relaxed, and the elastic constants are read from the stresses, in the ground state's own method and magnetic order. The moduli are Hill's means for a dense polycrystal at 0 K. They say how a perfect crystal gives at first, and nothing of when it yields or breaks. Our DFT code, VASP or ABINIT gives the forces and stresses, and our own scripts fit the constants to them. Outside our DFT code they also relax the atoms, and they correct VASP's stress for its cutoff."}, "notes": ["Our DFT code strained the relaxed crystal, in revPBE+D3."], "values": {"bulk_modulus_in_GPa": 30, "shear_modulus_in_GPa": 17, "Young's_modulus_in_GPa": 42}, "structure": {"cell": {"a": 7.986, "c": 6.853}, "sites": [["Tl", "4a", 0, 0, 0.25], ["In", "4b", 0, 0.5, 0.25], ["Se", "8h", 0.1773, 0.6773, 0]], "relaxed_in": "revPBE+D3", "starting_structure": "a measured one from the Crystallography Open Database"}, "notes_on_the_results": {"notes": ["Elastic constants in GPa (atoms relaxed under strains of about 1%, x along a and y in the plane of a and b): C₁₁ = 47.7, C₁₂ = 16.8, C₁₃ = 16.6, C₃₃ = 78.5, C₄₄ = 15.2, C₆₆ = 13.9.", "A polycrystal, by Hill's mean: bulk modulus 29.8 GPa, shear modulus 16.7 GPa, Young's modulus 42.1 GPa, Poisson's ratio 0.26."]}, "run_times": {"this_calculation": ["Our DFT code, revPBE+D3 relaxation in a fixed cell for the elastic constants, 4 runs (8 atoms, 256 k-points): from 9 s (4 steps) to 27 s (5 steps) on 16 vCPUs, summing to 72 s.", "Our DFT code, revPBE+D3 relaxation in a fixed cell for the elastic constants (8 atoms, 256 k-points, 1 step): 17 s on 4 vCPUs (Intel Xeon).", "Together these used 20 vCPU-minutes."]}}